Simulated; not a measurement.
{"formula": "CsAg2I2Cl", "space_group": "Cmcm", "property": "relaxed structure and formation energy", "method": {"name": "r²SCAN+rVV10", "program": "dft"}, "notes": ["A learned potential took the relaxation's first steps, and DFT finished it. No distortion of lower symmetry was looked for, except any that an order of spins or orbitals brings, so the crystal may be unstable against one.", "The values with spin–orbit coupling rest on a further run, with no atom moved. All the others leave it out.", "The hull is built from a list of measured and predicted phases of these elements, in the same method. Most of those were relaxed by a learned potential and then loosely by DFT, which in a few left the potential's cell as it was.", "In our tests the cohesive energies of 22 transition metals missed by 0.4 eV per atom on average, and a compound carries its elements' errors in proportion.", "The formation energy is relative to bcc Cs, fcc Ag, solid I₂ and Cl₂ molecules.", "Our list of phases has no other structure of this formula, so none was compared.", "r²SCAN+rVV10 puts Cu's and Ag's filled d levels too high, so such a compound's gap is typically 1 to 2 eV too narrow, and can close.", "With spin–orbit coupling a gap in r²SCAN+rVV10 is usually too narrow, so it needn't be nearer the real one than the gap without."], "structure": {"cell": {"a": 11.224, "b": 13.139, "c": 5.862}, "sites": [["Cs", "4c", 0, 0.2166, 0.25], ["Ag", "8e", 0.332, 0, 0], ["I", "8g", 0.2017, 0.8589, 0.25], ["Cl", "4c", 0, 0.601, 0.25]], "relaxed_in": "r²SCAN+rVV10", "before_relaxation": {"source": "a calculated one from the Alexandria database", "space_group": "Cmcm", "cell": {"a": 11.341, "b": 14.435, "c": 5.929}, "sites": [["Cs", "4c", 0, 0.2262, 0.25], ["Ag", "8e", 0.3271, 0, 0], ["I", "8g", 0.2077, 0.8644, 0.25], ["Cl", "4c", 0, 0.5917, 0.25]]}}, "values": {"formation_energy_eV_per_atom": -0.911, "energy_above_hull_meV_per_atom": 49, "cohesive_energy_eV_per_atom": 2.8, "band_gap_eV": 2.6, "gap_is_direct": false, "least_direct_gap_eV": 2.63, "density_g_per_cm3": 4.9, "volume_Å3_per_atom": 36.02, "magnetic_order": "none", "formation_energy_with_spin_orbit_eV_per_atom": -0.901, "band_gap_with_spin_orbit_eV": 2.44, "least_direct_gap_with_spin_orbit_eV": 2.44, "dimensions_of_bonding": 3, "is_polar": false, "nearest_neighbours_Å": {"Ag–Cl": 2.73, "Ag–I": 2.78, "Cs–Cl": 3.79}, "neighbours": {"Cs": "2 Cl at 3.79 Å and 6 I (4 at 3.83 and 2 at 3.84 Å)", "Ag": "2 Cl at 2.73 Å, 2 I at 2.78 Å and 2 Ag at 2.93 Å [AgCl₂I₂ tetrahedron, angles 93 to 116°]", "I": "2 Ag at 2.78 Å (64° apart) and 3 Cs (2 at 3.83 and 1 at 3.84 Å)", "Cl": "4 Ag at 2.73 Å and 2 Cs at 3.79 Å"}, "lowest_mixture_of_other_formulas": [{"formula": "AgI", "space_group": "P6_3mc", "share_of_atoms": 0.667, "formation_energy_eV_per_atom": -0.269, "structure_is_from": "the Materials Project"}, {"formula": "CsCl", "space_group": "Pm-3m", "share_of_atoms": 0.333, "formation_energy_eV_per_atom": -2.341, "structure_is_from": "the Materials Project"}], "energy_above_that_mixture_meV_per_atom": 49}, "notes_on_the_results": {"notes": ["Through its 2 I and 2 Cl, Ag shares edges with 3 Ag, and corners with 2 Ag (Ag–Cl–Ag 122°). That count leaves out Cs.", "No moments survive from a start with parallel spins.", "The band gap is indirect, from the zone-boundary point k = (0, 0, 0.5) to Γ. The least direct gap lies at Γ. Here k is in the reciprocal axes of the conventional cell."], "on_the_method": {"known_error": "On compounds with a large volume per atom in our tests, it missed measured formation enthalpies by 0.06 eV per atom and volumes by 1.7% on average. Its competing phases and elements may have used any of our builds. Put on one zero, their energies agreed within 0.13 meV per atom in nine of ten, but about one magnetic run in fifty ended in another state."}}, "run_times": {"relaxation_and_ground_state": ["The learned potential PET-MAD, first guess at the structure, which DFT may not use (12 atoms): 15 s on 4 vCPUs (AMD EPYC).", "r²SCAN+rVV10 single point, 2 runs (12 atoms): 16 s (16 k-points) and 28 s (24 k-points, spin-polarised) on 4 vCPUs (Intel Xeon).", "r²SCAN+rVV10 relaxation, 2 runs (12 atoms): 13 s (24 k-points, 8 steps) and 20 s (120 k-points, 2 steps) on 16 vCPUs (Intel Xeon).", "r²SCAN+rVV10 relaxation (12 atoms, 24 k-points, 2 steps): 23 s on 4 vCPUs (Intel Xeon).", "r²SCAN+rVV10 single point with band energies, 2 runs (12 atoms, 24 k-points): 13 s (bands at 34 k-points) and 13 s (bands at 30 k-points) on 16 vCPUs (Intel Xeon).", "r²SCAN+rVV10 single point with band energies, 3 runs (12 atoms, 24 k-points): from 27 s (bands at 15 k-points) to 46 s (bands at 24 k-points) on 4 vCPUs (Intel Xeon), summing to 1.7 min.", "r²SCAN+rVV10+SOC single point with band energies, 2 runs (12 atoms, 16 k-points): 8 s (bands at 12 k-points) and 23 s (with a search for the band edges over many further k-points) on 16 vCPUs.", "Together these used 36 vCPU-minutes."]}}